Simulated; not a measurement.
{"formula": "Mg8Sn3Si", "space_group": "Pm-3m", "property": "band gap under pressure", "method": {"name": "r²SCAN, from cells of slightly less and more volume with the shape and atoms relaxed, at 0 K", "program": "dft", "known_error": "In our tests of r²SCAN on nine mostly stiff crystals without moments, the gap's dE/d ln V was on average 1.0 eV from the measured one and its dE/dP 7 meV per GPa, though a soft crystal's error per GPa can be many times that."}, "notes": ["The remaining notes are on the crystal's structure and ground state.", "The ground state's two gaps alone don't show whether spin–orbit coupling has inverted the bands.", "With spin–orbit coupling a gap in r²SCAN is usually too narrow, unless the bands are inverted, so it needn't be nearer the real one than the gap without."], "caution": "Some of these results are doubtful; see the notes after them.", "structure": {"cell": {"a": 6.656}, "sites": [["Mg", "8g", 0.2445, 0.2445, 0.2445], ["Sn", "3c", 0, 0.5, 0.5], ["Si", "1a", 0, 0, 0]], "relaxed_in": "r²SCAN", "starting_structure": "a calculated one from the Alexandria database"}, "values": {"gap_slope_with_pressure_meV_per_GPa": null, "gap_slope_with_log_volume_eV": null, "least_direct_gap_slope_with_log_volume_eV": null, "hydrostatic_bulk_modulus_GPa": 48.8}, "ground_state": {"method": "r²SCAN", "program": "dft", "energy_above_hull_meV_per_atom": 14, "band_gap_eV": 0.31, "band_gap_with_spin_orbit_eV": 0.18, "magnetic_order": "none"}, "notes_on_the_results": {"notes": ["With 1% less and more volume (steps of 0.01 in ln V), and the shape and atoms relaxed, the pressure changes by +0.50 and −0.48 GPa, which is a bulk modulus of 48.8 GPa.", "The r²SCAN gap changes by −12 meV when squeezed and by −11 meV when stretched. Those make no single slope. The squeezed side alone gives a dE/d ln V of 1.17 eV and the stretched side −1.14, and neither counts as a result.", "The least direct gap changes by −12 meV when squeezed and by −11 meV when stretched. Those make no single slope. The squeezed side alone gives a dE/d ln V of 1.17 eV and the stretched side −1.14, and neither counts as a result.", "Spin–orbit coupling may invert the bands, and these values, which leave it out, could then be far off.", "The remaining notes are on the crystal's structure and ground state.", "In r²SCAN, a gap as narrow as this crystal's is often half the real one, or less."]}, "run_times": {"this_property": ["r²SCAN relaxation in a fixed cell, 3 runs (12 atoms, 128 k-points): from 13 s (1 step) to 16 s (2 steps) on 4 vCPUs (AMD EPYC), summing to 42 s.", "r²SCAN single point with band energies, 3 runs (12 atoms, 5×5×5 k-mesh, bands at 16 k-points): 10 to 11 s each on 4 vCPUs (AMD EPYC), summing to 31 s.", "Together these used 4.9 vCPU-minutes."]}}